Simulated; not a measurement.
{"formula": "C12H10Dy2O16", "space_group": "P-1", "property": "Bader charges", "method": {"name": "r²SCAN+rVV10, with Bader's analysis of the density", "program": "our DFT code", "known_error": "In our tests on ten compounds of lanthanides with 4f in the core, our DFT code's charge on the lanthanide was 0.03 to 0.08 e higher than VASP's, and no other element's differed by more."}, "notes": ["Sites are numbered by element in the order of the structure's list, and are given only where an element's atoms differ by 0.05 e or more.", "A Bader charge is not an oxidation state: in a salt it's usually smaller, and in an alloy it also counts how the atoms share the space.", "Our own script averages the atoms' charges, and gives any maximum of the density on a bond between two like atoms of a non-metal or metalloid to those atoms.", "The remaining notes are on the crystal's structure and ground state.", "Dy is calculated as trivalent, with its 4f electrons held in the core, so their moment and levels are left out. Its PAW file is pslibrary's, regenerated with an added f projector that was set by agreement with VASP.", "The gap in r²SCAN+rVV10 is usually too narrow, but the 4f levels that are left out, above all Pr's and Tb's, can really lie inside a wide gap, and make the real one narrower still."], "values": {"mean_charges_e": {"Dy": 2.35, "H": 0.53, "C": 0.87, "O": -1.28}, "charges_of_unlike_sites_e": {"H1": 0.65, "H2": 0.64, "H3": 0.64, "H4": 0.08, "H5": 0.63, "C1": 1.75, "C2": -0.01, "C3": -0.01, "C4": 1.74, "C5": -0.02, "C6": 1.77}, "mean_basin_volumes_Å3": {"Dy": 12.9, "H": 2.6, "C": 7.5, "O": 15.2}}, "structure": {"cell": {"a": 6.016, "b": 8.541, "c": 8.862, "alpha": 110.51, "beta": 111.39, "gamma": 90.85}, "sites": [["Dy", "2i", 0.1937, 0.1473, 0.314], ["H", "2i", 0.0155, 0.1622, 0.6003], ["H", "2i", 0.1723, 0.7747, 0.5361], ["H", "2i", 0.2856, 0.8645, 0.9704], ["H", "2i", 0.2493, 0.5187, 0.171], ["H", "2i", 0.3121, 0.7765, 0.7881], ["C", "2i", 0.1808, 0.2061, 0.9361], ["C", "2i", 0.3519, 0.3555, 0.97], ["C", "2i", 0.3624, 0.5109, 0.0979], ["C", "2i", 0.3874, 0.5356, 0.51], ["C", "2i", 0.4919, 0.3439, 0.8714], ["C", "2i", 0.493, 0.8212, 0.2594], ["O", "2i", 0.0226, 0.8227, 0.5106], ["O", "2i", 0.041, 0.1212, 0.7787], ["O", "2i", 0.1802, 0.173, 0.0627], ["O", "2i", 0.1996, 0.8183, 0.8425], ["O", "2i", 0.1909, 0.4385, 0.4275], ["O", "2i", 0.4159, 0.9357, 0.2031], ["O", "2i", 0.4566, 0.1685, 0.5872], ["O", "2i", 0.4245, 0.6904, 0.609]], "relaxed_in": "r²SCAN+rVV10", "starting_structure": "a measured one from the Crystallography Open Database"}, "ground_state": {"method": "r²SCAN+rVV10", "program": "our DFT code", "energy_above_hull_meV_per_atom": 85, "magnetic_order_without_4f_moments": "none"}, "run_times": {"this_property": ["Our DFT code, r²SCAN+rVV10 single point with Bader charges (40 atoms, 120 k-points): 33 s on 16 vCPUs (AMD EPYC)."]}}